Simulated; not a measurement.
{"formula": "La14InAl", "space_group": "P4/mmm", "property": "a calculation that gave no result", "of": {"calculation": "a calculation of field gradients", "settings": {"element": "Al", "spin_orbit": false}}, "method": {"name": "a calculation of field gradients, for the crystal as relaxed in r²SCAN", "program": "dft"}, "caution": "The crystal's structure or ground state is in some doubt; see the notes after the results.", "structure": {"cell": {"a": 7.309, "c": 10.397}, "sites": [["La", "1a", 0, 0, 0], ["La", "1c", 0.5, 0.5, 0], ["La", "2e", 0, 0.5, 0.5], ["La", "2f", 0, 0.5, 0], ["La", "8r", 0.2535, 0.2535, 0.2601], ["In", "1b", 0, 0, 0.5], ["Al", "1d", 0.5, 0.5, 0.5]], "relaxed_in": "r²SCAN", "starting_structure": "a calculated one from the Alexandria database"}, "ground_state": {"method": "r²SCAN", "program": "dft", "energy_above_hull_meV_per_atom": 29, "magnetic_order": "antiferromagnetic"}, "notes_on_the_results": {"notes": ["The electrons settled in another state when they were calculated again.", "The remaining notes are on the crystal's structure and ground state.", "Only some starts reach its moments, and DFT often gives such a metal moments that the real one lacks, so this one's may not be real.", "Against the structure on which the magnetic orders were first compared, the lowest one's relaxation strains the crystal by up to 2.0%."]}, "run_times": {"this_calculation": ["r²SCAN single point with electric field gradients, 3 runs (32 atoms, spin-polarised): from 2.3 min (50 k-points) to 6.4 min (100 k-points) on 16 vCPUs (AMD EPYC), summing to 13 min."]}}